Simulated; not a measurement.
{"material": "amorphous Ta₀.₈Al₀.₂O₂.₃ on GaN", "family": "amorphous insulators on GaN and silicon carbide", "design": {"channel": "GaN", "host": "Ta", "guest": "Al", "share": 0.2, "nitrogen": 0}, "what": "one periodic stack of amorphous Ta₀.₈Al₀.₂O₂.₃ and GaN(0001), with two interfaces", "formula": "Al6Ga120Ta24H18N120O78", "method": "Quenched from the melt with the learned potential PET-MAD, and partly relaxed in r²SCAN with the channel's inner planes held. The barriers use this stack's line-up, HSE06 edges for the channel, and dielectric-dependent PBE0 edges for the vibrating glass. The channel is two mirrored halves, whose backs are capped with hydrogen and face each other across a gap.", "check_against_measurements": {"summary": "Barriers for holes were compared with 18 photoemission values from three groups, mostly of simple oxides on GaN. A change of insulator within one group's values was 0.63 eV off, against 1.03 eV for predicting no change, but among the metal oxides alone it was hardly better than predicting no change. Barriers for electrons failed the same check (1.6 eV off, no better than no change), and oxynitrides, the interface's own dipole and the other properties are unchecked.", "properties": {"barrier for holes": {"bar": "missed, with an error in a change of 0.63 eV, where 0.5 was allowed and predicting no change gives 1.03", "least_change_taken_as_resolved": "0.65 eV"}}, "failed": {"barrier for electrons": "an error in a change of 1.63 eV, against a bar of 0.50 and 1.60 for predicting no change"}}, "known_limit": "Against 12 measured cases on GaN and SiC, ten of this method's conduction edges were within about 0.8 eV, as often high as low. MgO's was about 3 eV too low, and that of an oxide of Al and Ti 1.5 eV too high. So a change in the barrier for electrons between insulators was no better than predicting none.", "caveats": ["By our own rule, a cell is partly crystallised if its cations' strongest Bragg peak is over half a perfect crystal's. Glassy ones have 0.15 to 0.4 of it, and some lie between.", "The hybrid's gaps of these glasses can miss those of real films by about 2 eV either way. Silica's is 9.9 eV against a measured 8.9 (Afanas'ev and Stesmans, 2000), and MgO's barriers on GaN are 2.3 eV for holes and 0.1 for electrons, against a measured 1.2 and 2.8 (Supardan and colleagues, 2019)."], "against_photoemission": "This very pair wasn't compared. In the check's Ta₂O₅ on GaN, the insulator's conduction edge over the channel's valence edge is 0.78 eV above one group's measured value, and the barrier for holes is 0.44 eV above one group's measured value. This design may miss by another amount.", "quench_ps": 13.8, "partly_crystallised": false, "strongest_bragg_peak_of_the_cations": 0.257, "barriers_ev": {"electrons": 1.404, "holes": 1.112}, "r2scan_gap_at_one_k_point_ev": 1.567, "largest_force_left_ev_angstrom": 0.114, "structure_from_learned_potential": {"lattice_angstrom": [[9.567, 5.524, 0.0], [-9.567, 5.524, 0.0], [0.0, 0.0, 46.383]], "sites_fractional": [["Ga", 0.0026, 0.5068, 0.6063], ["Ga", 0.1657, 0.8333, 0.6053], ["Ga", 0.9997, 0.0026, 0.6026], ["Ga", 0.1695, 0.3376, 0.6034], ["Ga", 0.3304, 0.6649, 0.6068], ["Ga", 0.3403, 0.1713, 0.607], ["Ga", 0.4963, 0.5014, 0.6078], ["Ga", 0.6651, 0.8352, 0.6037], ["Ga", 0.5007, 0.9986, 0.6043], ["Ga", 0.6694, 0.3368, 0.6053], ["Ga", 0.832, 0.6688, 0.6055], ["Ga", 0.8334, 0.1717, 0.6044], ["N", 0.1664, 0.6691, 0.5911], ["N", 0.333, 0.0009, 0.5922], ["N", 0.1722, 0.1692, 0.5917], ["N", 0.3335, 0.5015, 0.5902], ["N", 0.4964, 0.8319, 0.5912], ["N", 0.5032, 0.3372, 0.5921], ["N", 0.665, 0.6658, 0.5917], ["N", 0.8328, 0.0051, 0.5903], ["N", 0.6665, 0.1682, 0.591], ["N", 0.8339, 0.5034, 0.5916], ["N", 0.9991, 0.835, 0.5912], ["N", 0.0013, 0.3388, 0.5914], ["Ga", 0.1669, 0.6665, 0.5494], ["Ga", 0.3329, 0.0002, 0.5496], ["Ga", 0.1686, 0.1675, 0.5492], ["Ga", 0.3343, 0.5009, 0.5491], ["Ga", 0.4987, 0.8324, 0.5492], ["Ga", 0.5004, 0.3345, 0.5499], ["Ga", 0.6659, 0.6654, 0.5496], ["Ga", 0.8328, 0.0007, 0.5486], ["Ga", 0.6667, 0.167, 0.549], ["Ga", 0.8335, 0.5005, 0.5494], ["Ga", 0.9997, 0.8328, 0.549], ["Ga", 0.0003, 0.3347, 0.5491], ["N", 0.0, 0.5, 0.5351], ["N", 0.1667, 0.8333, 0.5351], ["N", 0.0, 0.0, 0.5351], ["N", 0.1667, 0.3333, 0.5351], ["N", 0.3333, 0.6667, 0.5351], ["N", 0.3333, 0.1667, 0.5351], ["N", 0.5, 0.5, 0.5351], ["N", 0.6667, 0.8333, 0.5351], ["N", 0.5, 0.0, 0.5351], ["N", 0.6667, 0.3333, 0.5351], ["N", 0.8333, 0.6667, 0.5351], ["N", 0.8333, 0.1667, 0.5351], ["Ga", 0.0, 0.5, 0.4929], ["Ga", 0.1667, 0.8333, 0.4929], ["Ga", 0.0, 0.0, 0.4929], ["Ga", 0.1667, 0.3333, 0.4929], ["Ga", 0.3333, 0.6667, 0.4929], ["Ga", 0.3333, 0.1667, 0.4929], ["Ga", 0.5, 0.5, 0.4929], ["Ga", 0.6667, 0.8333, 0.4929], ["Ga", 0.5, 0.0, 0.4929], ["Ga", 0.6667, 0.3333, 0.4929], ["Ga", 0.8333, 0.6667, 0.4929], ["Ga", 0.8333, 0.1667, 0.4929], ["N", 0.1667, 0.6667, 0.4791], ["N", 0.3333, 1.0, 0.4791], ["N", 0.1667, 0.1667, 0.4791], ["N", 0.3333, 0.5, 0.4791], ["N", 0.5, 0.8333, 0.4791], ["N", 0.5, 0.3333, 0.4791], ["N", 0.6667, 0.6667, 0.4791], ["N", 0.8333, 1.0, 0.4791], ["N", 0.6667, 0.1667, 0.4791], ["N", 0.8333, 0.5, 0.4791], ["N", 0.0, 0.8333, 0.4791], ["N", 1.0, 0.3333, 0.4791], ["Ga", 0.1667, 0.6667, 0.4369], ["Ga", 0.3333, 1.0, 0.4369], ["Ga", 0.1667, 0.1667, 0.4369], ["Ga", 0.3333, 0.5, 0.4369], ["Ga", 0.5, 0.8333, 0.4369], ["Ga", 0.5, 0.3333, 0.4369], ["Ga", 0.6667, 0.6667, 0.4369], ["Ga", 0.8333, 1.0, 0.4369], ["Ga", 0.6667, 0.1667, 0.4369], ["Ga", 0.8333, 0.5, 0.4369], ["Ga", 0.0, 0.8333, 0.4369], ["Ga", 1.0, 0.3333, 0.4369], ["N", 0.0, 0.5, 0.4231], ["N", 0.1667, 0.8333, 0.4231], ["N", 0.0, 0.0, 0.4231], ["N", 0.1667, 0.3333, 0.4231], ["N", 0.3333, 0.6667, 0.4231], ["N", 0.3333, 0.1667, 0.4231], ["N", 0.5, 0.5, 0.4231], ["N", 0.6667, 0.8333, 0.4231], ["N", 0.5, 0.0, 0.4231], ["N", 0.6667, 0.3333, 0.4231], ["N", 0.8333, 0.6667, 0.4231], ["N", 0.8333, 0.1667, 0.4231], ["Ga", 0.0, 0.5, 0.3809], ["Ga", 0.1667, 0.8333, 0.3809], ["Ga", 0.0, 0.0, 0.3809], ["Ga", 0.1667, 0.3333, 0.3809], ["Ga", 0.3333, 0.6667, 0.3809], ["Ga", 0.3333, 0.1667, 0.3809], ["Ga", 0.5, 0.5, 0.3809], ["Ga", 0.6667, 0.8333, 0.3809], ["Ga", 0.5, 0.0, 0.3809], ["Ga", 0.6667, 0.3333, 0.3809], ["Ga", 0.8333, 0.6667, 0.3809], ["Ga", 0.8333, 0.1667, 0.3809], ["N", 0.1667, 0.6667, 0.3671], ["N", 0.3333, 1.0, 0.3671], ["N", 0.1667, 0.1667, 0.3671], ["N", 0.3333, 0.5, 0.3671], ["N", 0.5, 0.8333, 0.3671], ["N", 0.5, 0.3333, 0.3671], ["N", 0.6667, 0.6667, 0.3671], ["N", 0.8333, 1.0, 0.3671], ["N", 0.6667, 0.1667, 0.3671], ["N", 0.8333, 0.5, 0.3671], ["N", 0.0, 0.8333, 0.3671], ["N", 1.0, 0.3333, 0.3671], ["H", 0.3333, 1.0, 0.3451], ["H", 0.1667, 0.1667, 0.3451], ["H", 0.3333, 0.5, 0.3451], ["H", 0.5, 0.8333, 0.3451], ["H", 0.6667, 0.6667, 0.3451], ["H", 0.6667, 0.1667, 0.3451], ["H", 0.8333, 0.5, 0.3451], ["H", 0.0, 0.8333, 0.3451], ["H", 1.0, 0.3333, 0.3451], ["Ga", 0.0012, 0.496, 0.002], ["Ga", 0.1675, 0.8316, 0.001], ["Ga", 0.0018, 0.0029, 0.0009], ["Ga", 0.1674, 0.3318, 0.0013], ["Ga", 0.3312, 0.6648, 0.0026], ["Ga", 0.334, 0.1677, 0.0003], ["Ga", 0.4996, 0.5022, 0.003], ["Ga", 0.6715, 0.8368, 0.9983], ["Ga", 0.5047, 0.9987, 0.9986], ["Ga", 0.661, 0.3312, 0.0015], ["Ga", 0.8345, 0.6691, 0.9983], ["Ga", 0.8345, 0.1687, 0.0001], ["N", 0.1645, 0.6649, 0.0155], ["N", 0.3368, 0.0004, 0.0126], ["N", 0.1677, 0.1655, 0.0146], ["N", 0.3306, 0.4982, 0.0156], ["N", 0.5025, 0.8302, 0.0136], ["N", 0.4963, 0.3338, 0.0154], ["N", 0.6711, 0.6708, 0.0133], ["N", 0.8348, 0.0024, 0.0139], ["N", 0.6683, 0.1682, 0.014], ["N", 0.8328, 0.5012, 0.0124], ["N", 0.9999, 0.8336, 0.0133], ["N", 0.0001, 0.3296, 0.0149], ["Ga", 0.1665, 0.6664, 0.0568], ["Ga", 0.3345, 0.0003, 0.0554], ["Ga", 0.1671, 0.1666, 0.0563], ["Ga", 0.3325, 0.4995, 0.0569], ["Ga", 0.5011, 0.8332, 0.0557], ["Ga", 0.4991, 0.333, 0.0568], ["Ga", 0.6681, 0.6684, 0.0557], ["Ga", 0.8333, 0.0004, 0.0559], ["Ga", 0.667, 0.1665, 0.0559], ["Ga", 0.8332, 0.5007, 0.0555], ["Ga", 0.9998, 0.8331, 0.0557], ["Ga", 0.9999, 0.3322, 0.0565], ["N", 0.0, 0.5, 0.0698], ["N", 0.1667, 0.8333, 0.0698], ["N", 0.0, 0.0, 0.0698], ["N", 0.1667, 0.3333, 0.0698], ["N", 0.3333, 0.6667, 0.0698], ["N", 0.3333, 0.1667, 0.0698], ["N", 0.5, 0.5, 0.0698], ["N", 0.6667, 0.8333, 0.0698], ["N", 0.5, 0.0, 0.0698], ["N", 0.6667, 0.3333, 0.0698], ["N", 0.8333, 0.6667, 0.0698], ["N", 0.8333, 0.1667, 0.0698], ["Ga", 0.0, 0.5, 0.112], ["Ga", 0.1667, 0.8333, 0.112], ["Ga", 0.0, 0.0, 0.112], ["Ga", 0.1667, 0.3333, 0.112], ["Ga", 0.3333, 0.6667, 0.112], ["Ga", 0.3333, 0.1667, 0.112], ["Ga", 0.5, 0.5, 0.112], ["Ga", 0.6667, 0.8333, 0.112], ["Ga", 0.5, 0.0, 0.112], ["Ga", 0.6667, 0.3333, 0.112], ["Ga", 0.8333, 0.6667, 0.112], ["Ga", 0.8333, 0.1667, 0.112], ["N", 0.1667, 0.6667, 0.1258], ["N", 0.3333, 1.0, 0.1258], ["N", 0.1667, 0.1667, 0.1258], ["N", 0.3333, 0.5, 0.1258], ["N", 0.5, 0.8333, 0.1258], ["N", 0.5, 0.3333, 0.1258], ["N", 0.6667, 0.6667, 0.1258], ["N", 0.8333, 1.0, 0.1258], ["N", 0.6667, 0.1667, 0.1258], ["N", 0.8333, 0.5, 0.1258], ["N", 0.0, 0.8333, 0.1258], ["N", 1.0, 0.3333, 0.1258], ["Ga", 0.1667, 0.6667, 0.168], ["Ga", 0.3333, 1.0, 0.168], ["Ga", 0.1667, 0.1667, 0.168], ["Ga", 0.3333, 0.5, 0.168], ["Ga", 0.5, 0.8333, 0.168], ["Ga", 0.5, 0.3333, 0.168], ["Ga", 0.6667, 0.6667, 0.168], ["Ga", 0.8333, 1.0, 0.168], ["Ga", 0.6667, 0.1667, 0.168], ["Ga", 0.8333, 0.5, 0.168], ["Ga", 0.0, 0.8333, 0.168], ["Ga", 1.0, 0.3333, 0.168], ["N", 0.0, 0.5, 0.1818], ["N", 0.1667, 0.8333, 0.1818], ["N", 0.0, 0.0, 0.1818], ["N", 0.1667, 0.3333, 0.1818], ["N", 0.3333, 0.6667, 0.1818], ["N", 0.3333, 0.1667, 0.1818], ["N", 0.5, 0.5, 0.1818], ["N", 0.6667, 0.8333, 0.1818], ["N", 0.5, 0.0, 0.1818], ["N", 0.6667, 0.3333, 0.1818], ["N", 0.8333, 0.6667, 0.1818], ["N", 0.8333, 0.1667, 0.1818], ["Ga", 0.0, 0.5, 0.224], ["Ga", 0.1667, 0.8333, 0.224], ["Ga", 0.0, 0.0, 0.224], ["Ga", 0.1667, 0.3333, 0.224], ["Ga", 0.3333, 0.6667, 0.224], ["Ga", 0.3333, 0.1667, 0.224], ["Ga", 0.5, 0.5, 0.224], ["Ga", 0.6667, 0.8333, 0.224], ["Ga", 0.5, 0.0, 0.224], ["Ga", 0.6667, 0.3333, 0.224], ["Ga", 0.8333, 0.6667, 0.224], ["Ga", 0.8333, 0.1667, 0.224], ["N", 0.1667, 0.6667, 0.2378], ["N", 0.3333, 1.0, 0.2378], ["N", 0.1667, 0.1667, 0.2378], ["N", 0.3333, 0.5, 0.2378], ["N", 0.5, 0.8333, 0.2378], ["N", 0.5, 0.3333, 0.2378], ["N", 0.6667, 0.6667, 0.2378], ["N", 0.8333, 1.0, 0.2378], ["N", 0.6667, 0.1667, 0.2378], ["N", 0.8333, 0.5, 0.2378], ["N", 0.0, 0.8333, 0.2378], ["N", 1.0, 0.3333, 0.2378], ["H", 0.3333, 1.0, 0.2598], ["H", 0.1667, 0.1667, 0.2598], ["H", 0.3333, 0.5, 0.2598], ["H", 0.5, 0.8333, 0.2598], ["H", 0.6667, 0.6667, 0.2598], ["H", 0.6667, 0.1667, 0.2598], ["H", 0.8333, 0.5, 0.2598], ["H", 0.0, 0.8333, 0.2598], ["H", 1.0, 0.3333, 0.2598], ["O", 0.4448, 0.072, 0.8062], ["O", 0.0353, 0.2046, 0.9163], ["O", 0.9976, 0.1384, 0.7417], ["Ta", 0.1471, 0.3302, 0.7217], ["O", 0.6915, 0.6739, 0.8596], ["O", 0.0982, 0.4055, 0.7529], ["O", 0.6814, 0.232, 0.6934], ["O", 0.833, 0.6888, 0.9571], ["O", 0.5571, 0.6071, 0.805], ["O", 0.9129, 0.5952, 0.8532], ["O", 0.5293, 0.3762, 0.8481], ["Ta", 0.0023, 0.6959, 0.6715], ["O", 0.2994, 0.628, 0.6444], ["O", 0.4595, 0.4858, 0.6458], ["Ta", 0.5308, 0.5419, 0.8428], ["O", 0.0462, 0.9758, 0.9113], ["Al", 0.705, 0.9492, 0.8778], ["Ta", 0.3679, 0.7004, 0.8786], ["O", 0.3859, 0.1731, 0.6462], ["O", 0.4616, 0.3181, 0.7939], ["O", 0.1362, 0.8076, 0.6447], ["O", 0.8357, 0.6431, 0.7919], ["Ta", 0.1681, 0.1592, 0.9329], ["O", 0.5415, 0.9887, 0.9616], ["Ta", 0.9514, 0.031, 0.8227], ["Ta", 0.0524, 0.5899, 0.8311], ["O", 0.6805, 0.316, 0.6454], ["O", 0.6478, 0.4632, 0.9167], ["O", 0.1706, 0.3236, 0.9611], ["Ta", 0.3473, 0.5129, 0.9389], ["O", 0.8639, 0.7218, 0.9037], ["O", 0.3817, 0.5466, 0.8606], ["Ta", 0.4245, 0.4342, 0.7736], ["O", 0.0623, 0.4224, 0.8355], ["O", 0.6091, 0.3216, 0.964], ["Ta", 0.1562, 0.0362, 0.8703], ["O", 0.9769, 0.3053, 0.693], ["O", 0.2805, 0.4469, 0.7967], ["Ta", 0.5732, 0.2487, 0.8238], ["O", 0.2684, 0.0017, 0.8471], ["Al", 0.8645, 0.7142, 0.8653], ["O", 0.1535, 0.7753, 0.8142], ["Ta", 0.742, 0.715, 0.7774], ["O", 0.7646, 0.8812, 0.9051], ["O", 0.5865, 0.5681, 0.7545], ["O", 0.8313, 0.0294, 0.8515], ["Ta", 0.5183, 0.1489, 0.6661], ["O", 0.119, 0.1722, 0.6945], ["O", 0.289, 0.7666, 0.909], ["O", 0.1568, 0.7916, 0.9625], ["O", 0.2804, 0.1369, 0.9026], ["O", 0.5313, 0.8459, 0.8655], ["Al", 0.82, 0.5782, 0.9259], ["O", 0.8612, 0.2056, 0.645], ["O", 0.8065, 0.8759, 0.8036], ["Ta", 0.7765, 0.802, 0.6697], ["O", 0.986, 0.0197, 0.6421], ["O", 0.972, 0.5156, 0.6458], ["O", 0.5213, 0.0137, 0.6446], ["O", 0.3448, 0.354, 0.9214], ["Ta", 0.1565, 0.6614, 0.9371], ["Al", 0.3202, 0.4976, 0.6596], ["Ta", 0.0867, 0.3866, 0.7949], ["O", 0.7274, 0.8817, 0.9586], ["O", 0.2975, 0.3316, 0.7441], ["O", 0.0098, 0.4679, 0.9629], ["O", 0.4081, 0.0469, 0.7007], ["O", 0.1627, 0.4864, 0.919], ["O", 0.5348, 0.1786, 0.9128], ["O", 0.979, 0.8864, 0.8547], ["Ta", 0.2472, 0.9578, 0.8027], ["O", 0.6584, 0.6979, 0.6957], ["Al", 0.6761, 0.1961, 0.8927], ["O", 0.6812, 0.0476, 0.9056], ["Al", 0.6855, 0.0125, 0.9433], ["O", 0.3208, 0.1766, 0.9599], ["O", 0.8427, 0.3178, 0.9083], ["Ta", 0.9676, 0.9855, 0.7215], ["O", 0.4843, 0.5273, 0.9644], ["O", 0.8909, 0.52, 0.6942], ["O", 0.2954, 0.6324, 0.9633], ["O", 0.8399, 0.6828, 0.6467], ["Ta", 0.8709, 0.86, 0.9319], ["Ta", 0.9794, 0.3288, 0.9323], ["O", 0.7295, 0.3331, 0.8052], ["O", 0.2801, 0.9099, 0.7628], ["Ta", 0.8483, 0.3563, 0.6741], ["O", 0.0378, 0.5292, 0.7918], ["O", 0.9812, 0.5906, 0.9208], ["O", 0.2679, 0.4668, 0.6965], ["O", 0.1224, 0.1573, 0.8506], ["O", 0.1481, 0.7585, 0.7035], ["O", 0.1601, 0.3267, 0.6446], ["O", 0.4476, 0.6504, 0.9124], ["O", 0.8545, 0.8411, 0.747], ["O", 0.0164, 0.0118, 0.9605], ["O", 0.1132, 0.0134, 0.8017], ["Ta", 0.4992, 0.2988, 0.9318], ["Ta", 0.0032, 0.1707, 0.6635], ["O", 0.8534, 0.9932, 0.6902], ["O", 0.1502, 0.0048, 0.7286], ["O", 0.9577, 0.8265, 0.6906], ["O", 0.6722, 0.8344, 0.6425], ["O", 0.979, 0.1888, 0.8017], ["Ta", 0.2555, 0.9238, 0.7232], ["O", 0.8397, 0.173, 0.9588], ["O", 0.6355, 0.1952, 0.8572], ["O", 0.2166, 0.6698, 0.8558]]}, "structure_after_r2scan": {"lattice_angstrom": [[9.567, 5.524, 0.0], [-9.567, 5.524, 0.0], [0.0, 0.0, 46.383]], "sites_fractional": [["Ga", 0.0007, 0.5031, 0.6061], ["Ga", 0.1632, 0.8295, 0.605], ["Ga", 0.9983, 0.9994, 0.602], ["Ga", 0.1674, 0.3337, 0.6031], ["Ga", 0.3284, 0.6608, 0.6066], ["Ga", 0.3386, 0.1681, 0.6065], ["Ga", 0.4941, 0.4973, 0.6071], ["Ga", 0.6638, 0.8319, 0.603], ["Ga", 0.4986, 0.9955, 0.6039], ["Ga", 0.6676, 0.3332, 0.6052], ["Ga", 0.8295, 0.6651, 0.6052], ["Ga", 0.8318, 0.1682, 0.6039], ["N", 0.1649, 0.6657, 0.5911], ["N", 0.3308, 0.9973, 0.592], ["N", 0.1709, 0.1662, 0.5914], ["N", 0.3313, 0.4979, 0.5899], ["N", 0.4948, 0.8287, 0.5911], ["N", 0.5021, 0.3339, 0.5918], ["N", 0.6633, 0.6626, 0.5913], ["N", 0.8314, 0.0022, 0.59], ["N", 0.6649, 0.1651, 0.5908], ["N", 0.8324, 0.5002, 0.5915], ["N", 0.997, 0.8314, 0.591], ["N", 0.9997, 0.3358, 0.5912], ["Ga", 0.1668, 0.6661, 0.5494], ["Ga", 0.3326, 0.9998, 0.5495], ["Ga", 0.1685, 0.1674, 0.549], ["Ga", 0.3339, 0.5005, 0.5489], ["Ga", 0.4984, 0.832, 0.5491], ["Ga", 0.5004, 0.3341, 0.5497], ["Ga", 0.6658, 0.665, 0.5494], ["Ga", 0.8326, 0.0005, 0.5484], ["Ga", 0.6665, 0.1667, 0.5489], ["Ga", 0.8333, 0.5001, 0.5494], ["Ga", 0.9995, 0.8323, 0.5489], ["Ga", 0.0003, 0.3346, 0.5491], ["N", 0.0, 0.5, 0.5351], ["N", 0.1667, 0.8333, 0.5351], ["N", 0.0, 0.0, 0.5351], ["N", 0.1667, 0.3333, 0.5351], ["N", 0.3333, 0.6667, 0.5351], ["N", 0.3333, 0.1667, 0.5351], ["N", 0.5, 0.5, 0.5351], ["N", 0.6667, 0.8333, 0.5351], ["N", 0.5, 0.0, 0.5351], ["N", 0.6667, 0.3333, 0.5351], ["N", 0.8333, 0.6667, 0.5351], ["N", 0.8333, 0.1667, 0.5351], ["Ga", 0.0, 0.5, 0.4929], ["Ga", 0.1667, 0.8333, 0.4929], ["Ga", 0.0, 0.0, 0.4929], ["Ga", 0.1667, 0.3333, 0.4929], ["Ga", 0.3333, 0.6667, 0.4929], ["Ga", 0.3333, 0.1667, 0.4929], ["Ga", 0.5, 0.5, 0.4929], ["Ga", 0.6667, 0.8333, 0.4929], ["Ga", 0.5, 0.0, 0.4929], ["Ga", 0.6667, 0.3333, 0.4929], ["Ga", 0.8333, 0.6667, 0.4929], ["Ga", 0.8333, 0.1667, 0.4929], ["N", 0.1667, 0.6667, 0.4791], ["N", 0.3333, 1.0, 0.4791], ["N", 0.1667, 0.1667, 0.4791], ["N", 0.3333, 0.5, 0.4791], ["N", 0.5, 0.8333, 0.4791], ["N", 0.5, 0.3333, 0.4791], ["N", 0.6667, 0.6667, 0.4791], ["N", 0.8333, 1.0, 0.4791], ["N", 0.6667, 0.1667, 0.4791], ["N", 0.8333, 0.5, 0.4791], ["N", 0.0, 0.8333, 0.4791], ["N", 1.0, 0.3333, 0.4791], ["Ga", 0.1667, 0.6667, 0.4369], ["Ga", 0.3333, 1.0, 0.4369], ["Ga", 0.1667, 0.1667, 0.4369], ["Ga", 0.3333, 0.5, 0.4369], ["Ga", 0.5, 0.8333, 0.4369], ["Ga", 0.5, 0.3333, 0.4369], ["Ga", 0.6667, 0.6667, 0.4369], ["Ga", 0.8333, 1.0, 0.4369], ["Ga", 0.6667, 0.1667, 0.4369], ["Ga", 0.8333, 0.5, 0.4369], ["Ga", 0.0, 0.8333, 0.4369], ["Ga", 1.0, 0.3333, 0.4369], ["N", 0.0, 0.5, 0.4231], ["N", 0.1667, 0.8333, 0.4231], ["N", 0.0, 0.0, 0.4231], ["N", 0.1667, 0.3333, 0.4231], ["N", 0.3333, 0.6667, 0.4231], ["N", 0.3333, 0.1667, 0.4231], ["N", 0.5, 0.5, 0.4231], ["N", 0.6667, 0.8333, 0.4231], ["N", 0.5, 0.0, 0.4231], ["N", 0.6667, 0.3333, 0.4231], ["N", 0.8333, 0.6667, 0.4231], ["N", 0.8333, 0.1667, 0.4231], ["Ga", 0.0, 0.5, 0.3809], ["Ga", 0.1667, 0.8333, 0.3809], ["Ga", 0.0, 0.0, 0.3809], ["Ga", 0.1667, 0.3333, 0.3809], ["Ga", 0.3333, 0.6667, 0.3809], ["Ga", 0.3333, 0.1667, 0.3809], ["Ga", 0.5, 0.5, 0.3809], ["Ga", 0.6667, 0.8333, 0.3809], ["Ga", 0.5, 0.0, 0.3809], ["Ga", 0.6667, 0.3333, 0.3809], ["Ga", 0.8333, 0.6667, 0.3809], ["Ga", 0.8333, 0.1667, 0.3809], ["N", 0.1667, 0.6667, 0.3671], ["N", 0.3333, 1.0, 0.3671], ["N", 0.1667, 0.1667, 0.3671], ["N", 0.3333, 0.5, 0.3671], ["N", 0.5, 0.8333, 0.3671], ["N", 0.5, 0.3333, 0.3671], ["N", 0.6667, 0.6667, 0.3671], ["N", 0.8333, 1.0, 0.3671], ["N", 0.6667, 0.1667, 0.3671], ["N", 0.8333, 0.5, 0.3671], ["N", 0.0, 0.8333, 0.3671], ["N", 1.0, 0.3333, 0.3671], ["H", 0.3333, 1.0, 0.3451], ["H", 0.1667, 0.1667, 0.3451], ["H", 0.3333, 0.5, 0.3451], ["H", 0.5, 0.8333, 0.3451], ["H", 0.6667, 0.6667, 0.3451], ["H", 0.6667, 0.1667, 0.3451], ["H", 0.8333, 0.5, 0.3451], ["H", 0.0, 0.8333, 0.3451], ["H", 1.0, 0.3333, 0.3451], ["Ga", 0.0024, 0.4976, 0.0014], ["Ga", 0.1688, 0.8333, 0.0005], ["Ga", 0.003, 0.0044, 0.0008], ["Ga", 0.1687, 0.3334, 0.0009], ["Ga", 0.3324, 0.6667, 0.0023], ["Ga", 0.3355, 0.1693, 1.0], ["Ga", 0.5014, 0.5038, 0.0027], ["Ga", 0.6728, 0.8384, 0.9979], ["Ga", 0.5061, 0.0004, 0.998], ["Ga", 0.6623, 0.3326, 0.0009], ["Ga", 0.8357, 0.6704, 0.9981], ["Ga", 0.8356, 0.17, 0.9997], ["N", 0.1656, 0.6664, 0.0152], ["N", 0.3382, 0.0019, 0.0123], ["N", 0.1692, 0.1673, 0.0144], ["N", 0.3321, 0.4998, 0.0153], ["N", 0.5038, 0.832, 0.0133], ["N", 0.498, 0.3352, 0.0151], ["N", 0.6724, 0.6724, 0.0131], ["N", 0.8359, 0.0039, 0.0137], ["N", 0.6698, 0.1698, 0.0137], ["N", 0.8341, 0.5024, 0.0122], ["N", 0.0014, 0.8352, 0.013], ["N", 0.0014, 0.3312, 0.0145], ["Ga", 0.1665, 0.6667, 0.0566], ["Ga", 0.3347, 0.0005, 0.0552], ["Ga", 0.1672, 0.1669, 0.0562], ["Ga", 0.3327, 0.4997, 0.0567], ["Ga", 0.5013, 0.8336, 0.0555], ["Ga", 0.4992, 0.3331, 0.0566], ["Ga", 0.6682, 0.6686, 0.0556], ["Ga", 0.8334, 0.0006, 0.0558], ["Ga", 0.6671, 0.1667, 0.0557], ["Ga", 0.8333, 0.5008, 0.0554], ["Ga", 0.9999, 0.8333, 0.0556], ["Ga", 0.9999, 0.3324, 0.0563], ["N", 0.0, 0.5, 0.0698], ["N", 0.1667, 0.8333, 0.0698], ["N", 0.0, 0.0, 0.0698], ["N", 0.1667, 0.3333, 0.0698], ["N", 0.3333, 0.6667, 0.0698], ["N", 0.3333, 0.1667, 0.0698], ["N", 0.5, 0.5, 0.0698], ["N", 0.6667, 0.8333, 0.0698], ["N", 0.5, 0.0, 0.0698], ["N", 0.6667, 0.3333, 0.0698], ["N", 0.8333, 0.6667, 0.0698], ["N", 0.8333, 0.1667, 0.0698], ["Ga", 0.0, 0.5, 0.112], ["Ga", 0.1667, 0.8333, 0.112], ["Ga", 0.0, 0.0, 0.112], ["Ga", 0.1667, 0.3333, 0.112], ["Ga", 0.3333, 0.6667, 0.112], ["Ga", 0.3333, 0.1667, 0.112], ["Ga", 0.5, 0.5, 0.112], ["Ga", 0.6667, 0.8333, 0.112], ["Ga", 0.5, 0.0, 0.112], ["Ga", 0.6667, 0.3333, 0.112], ["Ga", 0.8333, 0.6667, 0.112], ["Ga", 0.8333, 0.1667, 0.112], ["N", 0.1667, 0.6667, 0.1258], ["N", 0.3333, 1.0, 0.1258], ["N", 0.1667, 0.1667, 0.1258], ["N", 0.3333, 0.5, 0.1258], ["N", 0.5, 0.8333, 0.1258], ["N", 0.5, 0.3333, 0.1258], ["N", 0.6667, 0.6667, 0.1258], ["N", 0.8333, 1.0, 0.1258], ["N", 0.6667, 0.1667, 0.1258], ["N", 0.8333, 0.5, 0.1258], ["N", 0.0, 0.8333, 0.1258], ["N", 1.0, 0.3333, 0.1258], ["Ga", 0.1667, 0.6667, 0.168], ["Ga", 0.3333, 1.0, 0.168], ["Ga", 0.1667, 0.1667, 0.168], ["Ga", 0.3333, 0.5, 0.168], ["Ga", 0.5, 0.8333, 0.168], ["Ga", 0.5, 0.3333, 0.168], ["Ga", 0.6667, 0.6667, 0.168], ["Ga", 0.8333, 1.0, 0.168], ["Ga", 0.6667, 0.1667, 0.168], ["Ga", 0.8333, 0.5, 0.168], ["Ga", 0.0, 0.8333, 0.168], ["Ga", 1.0, 0.3333, 0.168], ["N", 0.0, 0.5, 0.1818], ["N", 0.1667, 0.8333, 0.1818], ["N", 0.0, 0.0, 0.1818], ["N", 0.1667, 0.3333, 0.1818], ["N", 0.3333, 0.6667, 0.1818], ["N", 0.3333, 0.1667, 0.1818], ["N", 0.5, 0.5, 0.1818], ["N", 0.6667, 0.8333, 0.1818], ["N", 0.5, 0.0, 0.1818], ["N", 0.6667, 0.3333, 0.1818], ["N", 0.8333, 0.6667, 0.1818], ["N", 0.8333, 0.1667, 0.1818], ["Ga", 0.0, 0.5, 0.224], ["Ga", 0.1667, 0.8333, 0.224], ["Ga", 0.0, 0.0, 0.224], ["Ga", 0.1667, 0.3333, 0.224], ["Ga", 0.3333, 0.6667, 0.224], ["Ga", 0.3333, 0.1667, 0.224], ["Ga", 0.5, 0.5, 0.224], ["Ga", 0.6667, 0.8333, 0.224], ["Ga", 0.5, 0.0, 0.224], ["Ga", 0.6667, 0.3333, 0.224], ["Ga", 0.8333, 0.6667, 0.224], ["Ga", 0.8333, 0.1667, 0.224], ["N", 0.1667, 0.6667, 0.2378], ["N", 0.3333, 1.0, 0.2378], ["N", 0.1667, 0.1667, 0.2378], ["N", 0.3333, 0.5, 0.2378], ["N", 0.5, 0.8333, 0.2378], ["N", 0.5, 0.3333, 0.2378], ["N", 0.6667, 0.6667, 0.2378], ["N", 0.8333, 1.0, 0.2378], ["N", 0.6667, 0.1667, 0.2378], ["N", 0.8333, 0.5, 0.2378], ["N", 0.0, 0.8333, 0.2378], ["N", 1.0, 0.3333, 0.2378], ["H", 0.3333, 1.0, 0.2598], ["H", 0.1667, 0.1667, 0.2598], ["H", 0.3333, 0.5, 0.2598], ["H", 0.5, 0.8333, 0.2598], ["H", 0.6667, 0.6667, 0.2598], ["H", 0.6667, 0.1667, 0.2598], ["H", 0.8333, 0.5, 0.2598], ["H", 0.0, 0.8333, 0.2598], ["H", 1.0, 0.3333, 0.2598], ["O", 0.4549, 0.076, 0.8049], ["O", 0.0418, 0.2094, 0.9152], ["O", 0.9941, 0.1307, 0.7413], ["Ta", 0.1424, 0.3211, 0.722], ["O", 0.7012, 0.6885, 0.8583], ["O", 0.0859, 0.3966, 0.7522], ["O", 0.6769, 0.2195, 0.6928], ["O", 0.8364, 0.6909, 0.957], ["O", 0.558, 0.6057, 0.8055], ["O", 0.9156, 0.6029, 0.8523], ["O", 0.5461, 0.3856, 0.8474], ["Ta", 0.9967, 0.6868, 0.6713], ["O", 0.2943, 0.6184, 0.644], ["O", 0.4541, 0.4777, 0.6448], ["Ta", 0.5391, 0.5472, 0.8437], ["O", 0.0523, 0.979, 0.9112], ["Al", 0.7097, 0.9547, 0.877], ["Ta", 0.3719, 0.7015, 0.8783], ["O", 0.3834, 0.1674, 0.6455], ["O", 0.4625, 0.3171, 0.7939], ["O", 0.1278, 0.7985, 0.6441], ["O", 0.8378, 0.6397, 0.7896], ["Ta", 0.1716, 0.1617, 0.9327], ["O", 0.5451, 0.9926, 0.961], ["Ta", 0.9583, 0.0368, 0.8219], ["Ta", 0.056, 0.5956, 0.8306], ["O", 0.6768, 0.3089, 0.6452], ["O", 0.6506, 0.4687, 0.916], ["O", 0.1718, 0.3273, 0.9606], ["Ta", 0.3501, 0.5161, 0.939], ["O", 0.8638, 0.7255, 0.9035], ["O", 0.386, 0.547, 0.8611], ["Ta", 0.4234, 0.4338, 0.7742], ["O", 0.0512, 0.4208, 0.8345], ["O", 0.6165, 0.3245, 0.963], ["Ta", 0.1638, 0.0449, 0.8697], ["O", 0.9724, 0.2966, 0.6927], ["O", 0.2782, 0.4506, 0.7958], ["Ta", 0.5812, 0.2515, 0.8231], ["O", 0.283, 0.0222, 0.8463], ["Al", 0.8711, 0.7232, 0.8651], ["O", 0.157, 0.7865, 0.8155], ["Ta", 0.7418, 0.7133, 0.7775], ["O", 0.7777, 0.8956, 0.9046], ["O", 0.5818, 0.5689, 0.7546], ["O", 0.8347, 0.0317, 0.8505], ["Ta", 0.513, 0.141, 0.666], ["O", 0.1153, 0.1651, 0.6944], ["O", 0.2902, 0.7677, 0.9082], ["O", 0.1608, 0.7975, 0.9618], ["O", 0.2857, 0.1427, 0.9026], ["O", 0.5356, 0.8465, 0.8649], ["Al", 0.8229, 0.5824, 0.9257], ["O", 0.8587, 0.1991, 0.6444], ["O", 0.8167, 0.8785, 0.8028], ["Ta", 0.7663, 0.7895, 0.6698], ["O", 0.9846, 0.0165, 0.6412], ["O", 0.9679, 0.5078, 0.6457], ["O", 0.516, 0.007, 0.6441], ["O", 0.3468, 0.3579, 0.9209], ["Ta", 0.159, 0.6653, 0.9367], ["Al", 0.3157, 0.4884, 0.6595], ["Ta", 0.0862, 0.3908, 0.794], ["O", 0.7279, 0.8823, 0.9582], ["O", 0.295, 0.3302, 0.7446], ["O", 0.0138, 0.473, 0.9622], ["O", 0.3997, 0.0372, 0.7], ["O", 0.1666, 0.49, 0.9186], ["O", 0.54, 0.1875, 0.9111], ["O", 0.9898, 0.8931, 0.8541], ["Ta", 0.255, 0.9658, 0.8023], ["O", 0.6398, 0.6813, 0.694], ["Al", 0.6818, 0.2006, 0.892], ["O", 0.682, 0.0501, 0.9051], ["Al", 0.6886, 0.0147, 0.9427], ["O", 0.3251, 0.1811, 0.9597], ["O", 0.8493, 0.3205, 0.9076], ["Ta", 0.9628, 0.9774, 0.721], ["O", 0.4875, 0.5249, 0.9639], ["O", 0.8828, 0.5106, 0.6939], ["O", 0.2994, 0.6375, 0.9629], ["O", 0.8333, 0.6747, 0.6462], ["Ta", 0.8752, 0.8646, 0.9318], ["Ta", 0.9841, 0.3305, 0.9321], ["O", 0.7355, 0.3344, 0.8037], ["O", 0.2798, 0.9082, 0.7631], ["Ta", 0.8429, 0.3474, 0.6742], ["O", 0.055, 0.5469, 0.791], ["O", 0.9851, 0.5967, 0.9197], ["O", 0.2612, 0.4555, 0.6961], ["O", 0.1283, 0.1643, 0.8498], ["O", 0.1428, 0.7504, 0.7027], ["O", 0.1558, 0.3181, 0.6442], ["O", 0.4521, 0.6532, 0.9125], ["O", 0.8435, 0.8324, 0.7455], ["O", 0.0189, 0.0154, 0.9603], ["O", 0.1217, 0.0226, 0.8009], ["Ta", 0.5033, 0.3039, 0.9314], ["Ta", 0.9987, 0.163, 0.6634], ["O", 0.8485, 0.984, 0.6895], ["O", 0.1429, 0.9911, 0.7273], ["O", 0.948, 0.8159, 0.69], ["O", 0.6713, 0.8281, 0.6417], ["O", 0.9814, 0.1908, 0.8005], ["Ta", 0.2519, 0.9133, 0.7232], ["O", 0.8436, 0.1746, 0.9583], ["O", 0.645, 0.1976, 0.8563], ["O", 0.2242, 0.6706, 0.8543]]}, "definitions": "The barrier for holes is the channel's valence edge less the insulator's, and that for electrons is the insulator's conduction edge less the channel's. By our own rule, the glass's valence edge passes over one filled level for every 20 anions, which in oxides usually puts it 0.2 to 0.7 eV under the highest, and with nitrogen can put it further. Its conduction edge passes over up to as many empty levels that are spread over fewer than ten atoms.", "run_times": ["r²SCAN and HSE06 on the channel's crystal (4 atoms): 11 s on 16 vCPUs (Intel Xeon).", "melt, quench and vibrations of the glass with PET-MAD, 6 runs (99 atoms): 953 to 1,958 s each on 4 vCPUs (AMD EPYC, Intel Xeon).", "r²SCAN relaxation of the glass in the DFT code, 6 runs (99 atoms): 158 to 726 s each on 16 vCPUs (AMD EPYC, Intel Xeon).", "levels of the glass in the DFT code, once with HSE06 and twice with dielectric-dependent PBE0, 6 runs (99 atoms): 234 to 569 s each on 16 vCPUs (AMD EPYC, Intel Xeon).", "melt and quench of the insulator on the channel with PET-MAD, 10 runs (276 atoms): 786 to 1,483 s each on 16 vCPUs (AMD EPYC, Intel Xeon).", "r²SCAN relaxation of the stack in the DFT code, 10 runs (366 atoms): 371 to 963 s each on 16 vCPUs (AMD EPYC, Intel Xeon)."]}